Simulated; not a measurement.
{"formula": "CaLaRhGa", "space_group": "Amm2", "property": "relaxed structure and formation energy", "method": {"name": "r²SCAN", "program": "dft", "known_error": "On alloys and other crystals with few anions or none in our tests, it missed measured formation enthalpies by 0.05 eV per atom and volumes by 1.5% on average. Its competing phases and elements may have used any of our builds. Put on one zero, their energies agreed within 0.13 meV per atom in nine of ten, but about one magnetic run in fifty ended in another state."}, "notes": ["A learned potential took the relaxation's first steps, and DFT finished it. No distortion of lower symmetry was looked for, except any that an order of spins or orbitals brings, so the crystal may be unstable against one.", "The hull is built from a list of measured and predicted phases of these elements, in the same method. Most of those were relaxed by a learned potential and then loosely by DFT, which in a few left the potential's cell as it was.", "In our tests the cohesive energies of 22 transition metals missed by 0.4 eV per atom on average, and a compound carries its elements' errors in proportion.", "The states at the Fermi level are averaged over about 0.1 eV.", "Our list of phases has no other structure of this formula, so none was compared."], "structure": {"cell": {"a": 3.957, "b": 4.21, "c": 11.946}, "sites": [["Ca", "2a", 0, 0, 0], ["La", "2b", 0.5, 0, 0.2825], ["Rh", "2a", 0, 0, 0.7245], ["Ga", "2b", 0.5, 0, 0.5827]], "relaxed_in": "r²SCAN", "before_relaxation": {"source": "a calculated one from the Alexandria database", "space_group": "Amm2", "cell": {"a": 3.997, "b": 4.224, "c": 11.884}, "sites": [["Ca", "2a", 0, 0, 0], ["La", "2b", 0.5, 0, 0.2838], ["Rh", "2a", 0, 0, 0.7268], ["Ga", "2b", 0.5, 0, 0.5822]]}}, "values": {"formation_energy_eV_per_atom": -0.65, "energy_above_hull_meV_per_atom": 37, "cohesive_energy_eV_per_atom": 4.22, "band_gap_eV": 0.0, "states_at_fermi_level_per_eV_per_atom": 0.67, "unenhanced_sommerfeld_coefficient_mJ_per_K2_per_mol_of_atoms": 1.57, "density_g_per_cm3": 5.87, "volume_Å3_per_atom": 24.88, "magnetic_order": "none", "dimensions_of_bonding": 3, "is_polar": true, "nearest_neighbours_Å": {"Rh–Ga": 2.6, "La–Rh": 2.97, "Ca–Ga": 3.05}, "neighbours": {"Ca": "4 Ga at 3.05 Å, 3 Rh (1 at 3.29 and 2 at 3.41 Å) and 6 La (4 at 3.89 and 2 at 3.91 Å)", "La": "4 Rh at 2.97 Å, 3 Ga (2 at 3.18 and 1 at 3.59 Å), 6 Ca (4 at 3.89 and 2 at 3.91 Å) and 2 La at 3.96 Å", "Rh": "2 Ga at 2.60 Å (99° apart), 4 La at 2.97 Å and 3 Ca (1 at 3.29 and 2 at 3.41 Å)", "Ga": "2 Rh at 2.60 Å (99° apart), 4 Ca at 3.05 Å and 3 La (2 at 3.18 and 1 at 3.59 Å)"}, "shortest_distances_of_other_pairs_Å": {"Ca–Ca": 3.96, "Rh–Rh": 3.96, "Ga–Ga": 3.96}, "lowest_mixture_of_other_formulas": [{"formula": "La3Rh2Ga2", "space_group": "Pbcm", "share_of_atoms": 0.441, "formation_energy_eV_per_atom": -0.822, "structure_is_from": "the Materials Project"}, {"formula": "Ca3Rh2Ga2", "space_group": "Pbcm", "share_of_atoms": 0.22, "formation_energy_eV_per_atom": -0.666, "structure_is_from": "Alexandria"}, {"formula": "Ca28Ga11", "space_group": "Imm2", "share_of_atoms": 0.217, "formation_energy_eV_per_atom": -0.362, "structure_is_from": "the Materials Project"}, {"formula": "LaRh", "space_group": "P6_3/mmc", "share_of_atoms": 0.122, "formation_energy_eV_per_atom": -0.812, "structure_is_from": "Alexandria"}], "energy_above_that_mixture_meV_per_atom": 37}, "notes_on_the_results": {"notes": ["The formation energy is relative to fcc Ca, double hcp La, fcc Rh and α-Ga.", "No lower state came from starting with parallel spins."]}, "run_times": {"relaxation_and_ground_state": ["The learned potential PET-MAD, first guess at the structure, which DFT may not use (4 atoms): 13 s on 4 vCPUs (AMD EPYC).", "r²SCAN single point, 4 runs (4 atoms): from 7 s (336 k-points, light settings) to 15 s (336 k-points, spin-polarised, light settings) on 4 vCPUs (AMD EPYC), summing to 47 s.", "r²SCAN relaxation (4 atoms, 400 k-points, 6 steps): 37 s on 4 vCPUs (Intel Xeon).", "r²SCAN relaxation (4 atoms, 2,160 k-points, 5 steps): 25 s on 16 vCPUs (AMD EPYC).", "r²SCAN single point with band energies (4 atoms, 480 k-points, bands at 358 k-points): 35 s on 4 vCPUs (Intel Xeon).", "Together these used 15 vCPU-minutes."]}}